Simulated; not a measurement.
{"formula": "K7O2ICl2", "space_group": "I4/mmm", "property": "effective masses", "method": {"name": "r²SCAN+rVV10 without spin–orbit coupling or phonons, as the bare bands' conductivity masses, averaged over each edge's carriers at 300 K", "program": "The DFT code and BoltzTraP2 26.3.1"}, "notes": ["A carrier's mass is the harmonic mean over directions.", "The distance to the next band is the least at one k-point, among the states within 0.1 eV of the edge.", "Values are capped at 50 mₑ. A heavier mass is only rough, and the interpolation's noise can make it far too light.", "The remaining notes are on the crystal's structure and ground state.", "The gap in r²SCAN+rVV10 is typically 20 to 30% too narrow, by our tests."], "caution": "Some of these results are doubtful; see the notes after them.", "structure": {"cell": {"a": 5.145, "c": 26.164}, "sites": [["K", "2a", 0, 0, 0], ["K", "4e", 0, 0, 0.1968], ["K", "8g", 0, 0.5, 0.1017], ["O", "4e", 0, 0, 0.1015], ["I", "2b", 0, 0, 0.5], ["Cl", "4e", 0, 0, 0.3159]], "relaxed_in": "r²SCAN+rVV10", "starting_structure": "a calculated one from the Alexandria database"}, "values": {"electron_mass_mₑ": 0.55, "electron_masses_by_direction_mₑ": {"in the ab plane": 0.49, "along c": 0.71}, "electron_density_of_states_mass_mₑ": 0.53, "effective_density_of_conduction_states_at_300_K_per_cm3": 9.6e+18, "conduction_bottom_at": "Γ", "distance_to_the_next_conduction_band_eV": 1.05, "hole_mass_mₑ": 1.9, "hole_masses_by_direction_mₑ": {"in the ab plane": 1.3, "along c": "over 50"}, "hole_density_of_states_mass_mₑ": 5.3, "effective_density_of_valence_states_at_300_K_per_cm3": 3.1e+20, "valence_top_at": "Γ", "distance_to_the_next_valence_band_eV": 0.0}, "ground_state": {"method": "r²SCAN+rVV10", "program": "dft", "energy_above_hull_meV_per_atom": 23, "magnetic_order": "none"}, "notes_on_the_results": {"notes": ["Holes, whose edge lies at Γ: 1.29 mₑ in the ab plane and 230 along c, with a harmonic mean of 1.93. Their density-of-states mass, with all bands and valleys, is 5.33 mₑ. Two bands meet at the edge, to within 5 meV.", "The gap of these bands, 1.21 eV, is well under HSE06's with spin–orbit coupling, 2.12, so their edges may be other states than the real ones, or have other shapes."], "on_the_method": {"known_error": "These bands' gap is far from HSE06's, which our tests don't cover, and a light band's mass can then be off by a factor of two or more."}}, "run_times": {"this_property": ["r²SCAN+rVV10 single point with band energies, 2 runs (12 atoms, 25 k-points): 7 s (bands at 1 k-point) and 14 s (bands at 22 k-points) on 4 vCPUs (Intel Xeon).", "r²SCAN+rVV10 single point with band energies, 5 runs (12 atoms, 25 k-points): from 9 s to 24 s (both of those: bands at 320 k-points) on 16 vCPUs, summing to 70 s.", "BoltzTraP2, band interpolation and Boltzmann transport (12 atoms, 6 bands, 472 irreducible k-points): 7 s on 4 vCPUs (Intel Xeon).", "Together these used 21 vCPU-minutes."]}}